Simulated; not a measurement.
{"formula": "Eu2Te4O11", "space_group": "C2/c", "property": "refractive index and optical absorption", "method": {"name": "r²SCAN by independent particles, moved to HSE06's gap, without excitons, local fields, phonons or spin–orbit coupling", "program": "dft", "known_error": "We have no test on magnets, and in our tests on 54 other crystals with direct gaps over 1.2 eV, it missed the refractive index measured below the gap by 3% on average."}, "notes": ["Spin–orbit coupling, which is left out, splits a partly filled f shell, and may change the gap and this spectrum markedly.", "The onsets share the error of HSE06's gap. We have no test on trivalent europium, whose empty 4f level may set the gap, and in our tests on three chalcogenides of divalent europium, whose gaps start from 4f levels, HSE06 was 1 to 1.5 eV narrower than the measured gap.", "The remaining notes are on the crystal's structure and ground state.", "r²SCAN puts Eu's filled 4f levels too high, which narrows the gap of a compound of divalent Eu or closes it, and its volume can be 5% too small. It also binds trivalent Eu too weakly, by about 0.6 eV for each Eu atom beyond its usual error, in our test against measurement.", "Beside the open 4f shell of trivalent Ce, Eu or Yb, the gap in r²SCAN usually opens at the 4f levels, and was 4 to 8 times too narrow in our tests on five oxides.", "r²SCAN can choose the wrong magnetic order, or give one to a crystal that really has none."], "caution": "The crystal's structure or ground state is in some doubt; see the notes after the results.", "structure": {"cell": {"a": 12.555, "b": 5.208, "c": 16.286, "beta": 105.61}, "sites": [["Eu", "8f", 0.1189, 0.2462, 0.0373], ["Te", "8f", 0.1193, 0.2222, 0.6998], ["Te", "8f", 0.1312, 0.2214, 0.3745], ["O", "4e", 0, 0.6486, 0.25], ["O", "8f", 0.023, 0.0866, 0.5988], ["O", "8f", 0.0715, 0.3873, 0.4537], ["O", "8f", 0.1473, 0.4495, 0.1694], ["O", "8f", 0.2087, 0.0386, 0.9463], ["O", "8f", 0.2461, 0.0657, 0.6263]], "relaxed_in": "r²SCAN", "starting_structure": "a measured one from the Crystallography Open Database"}, "values": {"refractive_index_at_long_wavelengths": 2.08, "electronic_permittivity": 4.31, "refractive_index_at_589_nm": 2.21, "refractive_index_at_589_nm_by_polarisation": {"at 37° from c": 2.11, "along b": 2.24, "at 22° from a": 2.28}, "birefringence_at_long_wavelengths": 0.166, "birefringence_at_589_nm": 0.168, "abbe_number": null, "onset_of_direct_absorption_at_1_per_μm_eV": 2.62, "onset_above_band_gap_eV": 0.01, "onset_of_direct_absorption_at_10_per_μm_eV": 2.71, "direct_absorption_at_589_nm_per_μm": 0, "efficiency_of_an_ideal_solar_cell_0.5_μm_thick_by_direct_absorption_percent": 10.2}, "ground_state": {"method": "r²SCAN", "program": "dft", "energy_above_hull_meV_per_atom": 0, "magnetic_order": "ferromagnetic", "kind_of_order_is_decided_in_this_method": false}, "notes_on_the_results": {"notes": ["Every transition is moved up by 2.24 eV, which makes the least direct gap 2.62 eV, as in HSE06. That is also its band gap, to within 0.02 eV.", "The transition across r²SCAN's least direct gap, at Γ, is weak: its Kane energy 2|p|²/m is 0.03 eV, as a mean over polarisations. That is summed over the 3 transitions within about 0.03 eV of the lowest. No transition at that point up to 3.0 eV higher has a mean Kane energy of 1 eV. But absorption is strong just above that gap, so the transition across the least direct gap doesn't describe the edge.", "The polarisations' onsets lie close together: their spread, from where one reaches 1 per μm to where all do, is 0.07 eV.", "Up to 10 eV, the mean ε₂, smoothed by 0.1 eV, has peaks of 3.2 at 2.8 eV and 5.6 at 8.9 eV.", "The mean index rises by 0.2956 from 656 to 486 nm, for an Abbe number of 4.1, which doesn't count, since the crystal absorbs at or near those wavelengths.", "Sunlight (AM1.5G) offers 5.0 mA/cm² above the band gap of 2.61 eV, of which a film 500 nm thick on a mirror, with no reflection at its front, absorbs 4.8. With only the radiative loss of a perfect absorber with that gap, a film's efficiency would be 10.2%. That is as uncertain as the absorption near the edge.", "The shift exceeds the gap that it corrects, so the strength of the absorption near the edge is uncertain. Where that absorption is strong, the index is uncertain too, even at long wavelengths. In a magnet one shift for all transitions is crude, and those within an ion's own shell, which colour many such crystals, are missing. Local fields, which are strong in a molecule or a molecular ion, would lower the index most along its bonds, and can halve the birefringence. If p, d or f levels of Te form a band edge, spin–orbit coupling mixes them, which can brighten a weak or forbidden transition, though not one that parity forbids. r²SCAN misplaces the f levels of Eu, so the transitions from or to them are unreliable.", "The remaining notes are on the crystal's structure and ground state.", "Its Eu has a moment of about 6 μB, which marks it as trivalent, or nearly so. The real trivalent ion has no moment in its ground state, since its orbital moment, which is left out here, cancels its spin. r²SCAN also puts its one empty majority-spin 4f level at or just above the Fermi level, which closes any real gap or makes it far too narrow.", "The magnetic order is undecided, since the lowest states are too close to rank with confidence.", "The gap depends on the order: in r²SCAN and on the same k-points, another state, with opposed spins and no net moment, has a gap that is 0.06 eV wider.", "The ground state's band edges weren't searched for again with spin–orbit coupling, so its gap with that may be too wide."]}, "run_times": {"this_property": ["HSE06 single point with band energies (34 atoms, 15 k-points, bands at 6 k-points, spin-polarised): 95 s on 32 vCPUs (AMD EPYC).", "r²SCAN single point with independent-particle optics (34 atoms, 120 k-points, 60-point k-mesh for the optics, 331 bands, k·p interpolation between the k-points, spin-polarised): 3.1 min on 16 vCPUs (AMD EPYC).", "r²SCAN single point with independent-particle optics, with its SCF unconverged (34 atoms, 120 k-points, 1 k-point for the optics, 88 empty bands, spin-polarised): 8.2 min on 16 vCPUs (AMD EPYC).", "r²SCAN single point with independent-particle optics (34 atoms, 120 k-points, 1 k-point for the optics, 88 empty bands, spin-polarised): 10 min on 32 vCPUs (AMD EPYC).", "Together these used 9.3 vCPU-hours."]}}